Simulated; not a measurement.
{"film": "amorphous In–Zn oxide (In:Zn = 2:1)", "defect": "one F in place of an O", "series": "F atoms in place of O in amorphous In–Zn oxide (In:Zn = 2:1), from site to site", "method": "Plane-wave PAW DFT in our DFT code, at the one k-point (¼, ¼, ¼) and at the film's own fixed lattice. r²SCAN found the structures, with the middle of a smooth cutoff at 330 eV in the searches and then at 540 eV. HSE06, DD-PBE0 and HISS are single points at those structures, at 510 eV. DD-PBE0 has 1/ε∞ = 0.246 of exact exchange, by the film's calculated ε∞, and HISS is a double range-separated hybrid. An even number of electrons was relaxed without spin, and then tested for a lower magnetic state in r²SCAN, but not in the hybrids. \"HSE06, relaxed\" is no single point, but has each structure converged again in HSE06. At each charge DFT relaxed starting structures about the site. Where a first round of those gave a form of the wanted sort, with an even number of electrons, a learned potential proposed more. The lowest form of that sort was taken, which needn't be the lowest in the cell. Where hops were searched, it then settled, step by step, into any lower minimum that it reaches with its charge kept, either over less than 0.2 eV or, if that minimum is no hop away, by a way no higher than its lowest hop. The film wasn't annealed about it. At +1 it's the ion F⁻ at the chosen O's site, or within 2.5 Å of it. At −1, r²SCAN searched for a form that traps two further electrons on metals, of which one lies within 4.2 Å of that site or of the ion. Where there is none, or the level (+1/−1) lies over the conduction edge, it's a shallow donor as far as this search shows, and any such trap is at most metastable. Its starts had the ion at or beside its site, so that form and level are for an ion that has had no time to diffuse away. Parting into a neutral vacancy and a distant ion is often lower, and is estimated apart, where both were calculated. That adds the vacancy's formation energy to that of the added ion that is its cell's lowest in r²SCAN, with no interaction or barrier. Charge 0 wasn't searched, since all three traps of one electron that we tested gave it to the band in a larger cell. A formation energy has the Fermi level at the same method's conduction edge, counts F from ½F₂ and O from ½O₂ at rest, and has Kumagai and Oba's correction for a charge's images. A level (q/q′) is the Fermi level at which those charges' lowest forms tie. Unless they say otherwise, levels are counted from the same method's conduction edge in the perfect cell, with its atoms at rest, so a positive one is in the band. The valence edge is that cell's highest filled level, and a level under it means that the holes would rather be in the band. Two charges' forms may lie at different places, and what is calculated from both then includes the energy of that move. The edges are from a 2×2×2 mesh through Γ. Electrons that spread over more than a quarter of the atoms are the band's, and give no value. Atoms' charges and spins, lengths and harmonic wavenumbers are r²SCAN's, the last with all but the defect's own atoms held. A free energy adds the ideal gases, those atoms' modes and an O₂'s spin states, less the chosen O's three modes for each O of the film that those atoms include or replace, and no other change in the film's vibrations or edges. To see whether the glass itself had relaxed, each of r²SCAN's forms was undone and relaxed, which can miss a gain. A form one hop away wasn't, and may include one. It's the end of a hop that was recorded, and others may end lower. In, Ga and Zn count as bonded to O, F or N within 2.65, 2.35 and 2.5 Å, and to Cl within 0.35 more. Two anions are bonded within 2.1 Å, or 2.3 with Cl. A metal's count of O leaves out an added O₂. Its bond to O is broken or made if it passes that length by 0.15 Å on both sides. Coordinates are in Å from the middle of the defect's anions, or from the O that has most of a lone hole, as are a form's distances to the chosen site and to other forms. The film's change leaves out any atom that is added or taken out, with its bonds.", "film's_making": "The film is modelled by 8 cubic, periodic and stoichiometric cells of 168 atoms, with no surface and no hydrogen of their own. A learned potential cooled each from a melt, at 30 K/ps from 1,900 to 700 K, at no pressure. Most compositions were cooled more slowly, but those like this one then tend to crystallise. r²SCAN relaxed the cells to zero pressure, though a cube keeps a shear stress of about 1 GPa, and aged them: it put a vacancy (neutral, and +2) or a proton at each O, or a hydride beside each metal atom, relaxed, undid that and relaxed again, and kept any form that was over 0.04 eV lower with no O–O or metal–metal bond. A wider search can still find lower ones. A sputtered or ALD film isn't made so, and its structure may differ.", "known_errors": "At 30 sites of ten such defects in three compositions, r²SCAN's search was repeated with up to twice the starts and other random shakes. Of their 55 forms, 51 kept their energy within 0.05 eV. The other four differed by 0.3 to 0.5 eV (20 to 35% of r²SCAN's mean gap), two each way, so a search can miss a lower form. The two that fell were among the five traps beside F or Cl, so the level (+1/−1) may well be too high, there by 0.15 eV. In cells four times as large, relaxed again in r²SCAN at the lower cutoff and with no new search, 55 formation energies moved by 0.13 eV, and 39 levels by 0.12 (root mean squares; both about 9% of that gap). Those of charged added O, of two holes and of two trapped electrons moved by up to 0.5. At the same structures, 16 r²SCAN levels differed in VASP by 0.04 eV, and 47 formation energies by 0.08 (root mean squares; 3 and 6% of that gap). From each method's conduction edge, 27 two-electron levels of added O, and of N, F or Cl in an O's place, lay on average 0.60 eV higher in r²SCAN than in the RPA with G₀W₀'s edge, and 0.42 higher in HSE06 (20 and 14% of G₀W₀'s gap). DD-PBE0's and HISS's differed from the RPA's by 2 and 4% of it (root mean squares).", "lab_check": "No energy or level of this defect in an amorphous film was compared with a measurement, so those and their trends with composition are unchecked. In crystals, the enthalpies of making ZnF₂ and GaF₃ from their metals' oxides and F₂, with O₂ given off, were compared with measured ones, at 298 K and with r²SCAN's harmonic modes. HSE06's were 2.5% off (0.05 eV for each F; a root mean square), within our bar of 0.2 eV, r²SCAN's and DD-PBE0's 3%, and HISS's 6%. In crystalline In₂O₃ and ZnO, r²SCAN's search found no form that traps further electrons. That agrees with measured films of In₂O₃ and (Mg,Zn)O, in which F is a shallow donor, though most of their F gives no carrier. HSE06's gap of amorphous InGaZnO₄ is 21% under measured ones, and DD-PBE0's and HISS's are 8 to 9% over.", "cell": {"atoms": "In48 Zn24 O96", "side_Å": 12.98, "film's_density_g/cm³": 6.48}, "site": "cell 5, site 141 (In2Zn2), an O that was chosen at random, apart from its cell's others", "that_O_in_the_perfect_film": {"its_metals_(and_how_many_O_each_has)": "Zn at 1.89 Å (4 O), Zn at 1.98 Å (4 O), In at 2.15 Å (5 O), In at 2.18 Å (5 O)", "Bader_charge_e": -1.27, "electron's_potential_energy_over_the_mean_at_O_eV": -0.26, "atoms_within_3.5_Å_of_it_xyz": "O 0.00 0.00 0.00; Zn -1.13 0.56 -1.41; Zn 1.41 -1.13 -0.82; In -1.15 -1.28 1.29; In 0.82 1.24 1.60; O 1.68 -2.02 0.95; O 0.05 -0.40 2.77; O -1.78 -1.30 -1.82; O -1.81 2.21 -0.43; O 2.72 0.59 1.06; O 2.65 -0.05 -1.83; O -3.11 -0.68 0.75; O 0.79 3.17 0.89; O -1.01 -3.23 0.40; O 0.87 -2.95 -1.66"}, "cell's_gap_eV": {"r²SCAN": 0.92, "HSE06": 1.98, "DD-PBE0": 2.63, "HISS": 2.87, "HSE06, relaxed": 2.05}, "calculated_static_permittivity_in_the_correction": 14.2, "charges": [{"charge": "+1", "starting_structures": "35", "it_is": "a fluoride ion", "its_anions": [{"atom": "F", "its_metals_(and_how_many_O_each_has)": "Zn at 2.05 Å (4 O), In at 2.17 Å (5 O), Zn at 2.18 Å (4 O), In at 2.57 Å (5 O)", "Bader_charge_e": -0.8}], "from_the_chosen_site_Å": 0.48, "film's_change": {"furthest_move": "In by 1.48 Å", "move_over_0.5_Å": "2 In, 7 O and 1 Zn", "bonds_broken": "6 In–O and 1 Zn–O", "bonds_made": "8 In–O and 3 Zn–O"}, "atoms_within_3.5_Å_xyz": "F 0.00 0.00 0.00; Zn -1.79 0.01 -1.01; In 0.58 1.00 1.84; Zn 0.78 -1.61 -1.25; In -1.10 -1.80 1.46; O 1.00 -2.31 0.71; O -1.19 -1.64 -1.84; O 2.50 0.08 1.22; O -2.06 1.87 -0.42; O -2.74 -0.85 0.62; O 2.37 -0.54 -1.77; O -0.08 -0.75 2.94; O 0.71 2.82 0.89; O -1.62 1.50 2.25", "its_own_atoms'_wavenumbers_cm⁻¹": [388, 312, 165], "formation_energy_eV": {"r²SCAN": -1.9, "HSE06": -1.51, "DD-PBE0": -1.23, "HISS": -1.06, "HSE06, relaxed": -1.45}, "of_which_the_images'_correction_in_r²SCAN_eV": 0.04, "to_add_for_a_free_energy_eV": {"against": "1 bar of F₂ and 0.2 bar of O₂"}}, {"charge": "−1", "starting_structures": "35, of which 24 shared their charge with a band, or had no bond to hold it", "it_is": "a fluoride ion, with two electrons trapped near it", "its_anions": [{"atom": "F", "its_metals_(and_how_many_O_each_has)": "In at 2.14 Å (4 O), Zn at 2.20 Å (4 O), Zn at 2.30 Å (4 O), In at 2.41 Å (3 O)", "Bader_charge_e": -0.79}], "trapped_electrons": {"of_the_highest_filled_level": "In with 3 O has 20% (and gains 0.68 e), In with 5 O has 9% (and gains 0.32 e)", "closest_of_those_metals": "In–In at 2.91 Å, against 3.47 in the perfect film"}, "from_the_chosen_site_Å": 0.19, "film's_change": {"furthest_move": "O by 2.30 Å", "move_over_0.5_Å": "3 O, 1 Zn and 1 In", "bonds_broken": "5 In–O and 1 Zn–O", "bonds_made": "2 In–O and 3 Zn–O"}, "atoms_within_3.5_Å_xyz": "F 0.00 0.00 0.00; In -0.99 -1.41 1.27; Zn -0.33 0.25 -2.16; Zn 1.63 -1.31 -0.95; In 1.33 1.13 1.66; O 1.68 0.41 -1.95; O 0.15 -0.42 2.68; O -1.73 2.13 -0.43; O 1.62 -2.07 0.97; O -1.54 -1.37 -1.95; O -2.94 -0.84 0.69; O 0.86 3.04 0.97; O -0.93 -3.31 0.31", "its_own_atoms'_wavenumbers_cm⁻¹": [386, 237, 209], "trapped_electrons'_Kohn–Sham_level_from_the_conduction_edge_eV": {"r²SCAN": -0.21, "HSE06": -0.74, "DD-PBE0": -1.36, "HISS": -1.25, "HSE06, relaxed": -0.8}, "formation_energy_eV": {"r²SCAN": 1.29, "HSE06": 1.21, "DD-PBE0": 0.93, "HISS": 1.16, "HSE06, relaxed": 1.17}, "of_which_the_images'_correction_in_r²SCAN_eV": 0.07, "to_add_for_a_free_energy_eV": {"against": "1 bar of F₂ and 0.2 bar of O₂"}}], "between_the_charges'_forms_in_r²SCAN_Å": {"+1 and −1": 0.5}, "levels_from_the_conduction_edge_eV": {"(+1/−1)": {"r²SCAN": 1.6, "HSE06": 1.36, "DD-PBE0": 1.08, "HISS": 1.11, "HSE06, relaxed": 1.31}}, "stablest_of_these_charges_at_the_conduction_edge,_before_any_hop": {"r²SCAN": "+1", "HSE06": "+1", "DD-PBE0": "+1", "HISS": "+1", "HSE06, relaxed": "+1"}, "those_methods_agree_on_it": true, "formation_energy_of_this_site's_bare_vacancy,_before_any_settling_elsewhere,_by_charge_eV": {"+2": {"r²SCAN": 1.76, "HSE06": 2.12, "DD-PBE0": 2.69, "HISS": 3.3, "HSE06, relaxed": 2.21}}, "energy_of_filling_it_from_½F₂,_with_electrons_at_the_conduction_edge_eV": {"from charge +2 to +1": {"r²SCAN": -3.67, "HSE06": -3.63, "DD-PBE0": -3.93, "HISS": -4.35, "HSE06, relaxed": -3.66}}, "notes": ["At charge +1, this is the form into which it settled while its hops were searched, 0.47 eV under the first search's lowest in r²SCAN. ", "At charge +1, the film doesn't go back once the defect is undone, but in r²SCAN stays 0.19 eV over where it began.", "At charge −1, in r²SCAN, the highest filled level lies over the conduction edge or within 0.3 eV of it, so in a larger cell the band may take its electrons.", "In r²SCAN, HSE06, DD-PBE0, HISS and relaxed HSE06 it's a shallow donor here, unless the ion can leave its site behind, and this form at −1 is at most metastable."], "note_on_the_runs": "A run of rough relaxations has up to four, with the time of all and the steps of the longest.", "run_times": ["rough r²SCAN relaxations of a search, in our DFT code, 38 runs (168 atoms): 60 to 2,612 s each on 4 vCPUs (AMD EPYC, AMD EPYC 9755, Intel Xeon).", "relaxations with a learned potential, and not DFT (168 atoms): 6 s on one shared H100.", "r²SCAN relaxation and single point, in our DFT code, 7 runs (168 atoms): 171 to 365 s each on 8 vCPUs (AMD EPYC, AMD EPYC 9755, Intel Xeon, Intel Xeon 6975P-C).", "single points in HSE06, DD-PBE0, HISS, with the search for lower states, in our DFT code, 3 runs (168 atoms): 40 to 72 s each on one H100.", "HSE06 relaxation and single point, in our DFT code, 3 runs (168 atoms): 21 to 30 s each on one H100.", "r²SCAN force constants by finite differences, in our DFT code, 4 runs (168 atoms): 153 to 377 s each on 8 vCPUs (AMD EPYC, Intel Xeon).", "the molecule F₂ in each method, with its modes, in our DFT code (2 atoms): 208 s on 8 vCPUs (AMD EPYC 9755).", "the molecule O₂ in each method, in our DFT code (2 atoms): 246 s on 8 vCPUs (AMD EPYC).", "single points in HSE06, DD-PBE0, HISS, with the search for lower states, in our DFT code (168 atoms): 37 s on one H200.", "HSE06 relaxation and single point, in our DFT code (168 atoms): 25 s on one H200.", "single points in r²SCAN, HSE06, DD-PBE0, HISS, with the search for lower states, in our DFT code (168 atoms): 121 s on one H200.", "single points in HSE06, with the search for lower states, in our DFT code (168 atoms): 36 s on one H200."]}